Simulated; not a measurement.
{"formula": "MgCuH3", "space_group": "Ama2", "property": "spin–orbit splittings at the band edges", "method": {"name": "r²SCAN with spin–orbit coupling", "program": "dft", "known_error": "In our tests on 11 semiconductors with no atom heavier than tellurium, r²SCAN's split-off energies were typically 5% under the measured ones (in Carrier and Wei, arXiv:cond-mat/0403409), while its gaps are usually too narrow, and its spin splittings have had only one test against measurement (Sakano et al., arXiv:1205.3005)."}, "notes": ["The bands, and so the gap, were made self-consistent with spin–orbit coupling, with no atom moved.", "Coordinates of k are in the reciprocal axes of the conventional cell.", "The remaining notes are on the crystal's structure and ground state.", "The gap in r²SCAN is typically 20 to 30% too narrow, by our tests."], "values": {"r²SCAN_gap_without_the_coupling_eV": 1.49, "r²SCAN_gap_with_the_coupling_eV": 1.49, "valence_top_at": "Γ", "conduction_bottom_at": "zone-boundary point k = (0, 0.5, 0.5)", "valence_spin_splitting_meV": 0, "valence_spin_splitting_coefficient_α_eV_Å": "under 0.05", "conduction_spin_splitting_meV": 0, "conduction_spin_splitting_coefficient_α_eV_Å": "under 0.05"}, "structure": {"cell": {"a": 5.386, "b": 8.061, "c": 4.413}, "sites": [["Mg", "4b", 0.25, 0.1926, 0], ["Cu", "4a", 0, 0, 0.4989], ["H", "4b", 0.25, 0.4908, 0.2299], ["H", "8c", 0.0067, 0.3351, 0.7956]], "relaxed_in": "r²SCAN", "starting_structure": "a calculated one from the Alexandria database"}, "ground_state": {"method": "r²SCAN", "program": "dft", "energy_above_hull_meV_per_atom": 53, "magnetic_order": "none"}, "notes_on_the_results": {"notes": ["Without the coupling, neither edge is a threefold level that lies clear of the other bands, so no split-off energy is given.", "Spins at the valence edge: the band's two branches lie within 1 meV of each other. Near Γ they have no splitting that is linear in k, or one with a coefficient under 0.05 eV Å. The fit gives about 0.041, which is too small to be resolved here.", "Spins at the conduction edge: the band's two branches lie within 1 meV of each other. Near the zone-boundary point k = (0, 0.5, 0.5) they have no splitting that is linear in k, or one with a coefficient under 0.05 eV Å. The fit gives about 0.014, which is too small to be resolved here."]}, "run_times": {"this_property": ["r²SCAN+SOC single point with band energies (10 atoms, 90 k-points, with a search for the band edges over many further k-points): 15 s on 16 vCPUs (Intel Xeon)."]}}